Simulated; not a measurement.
{"formula": "LaPd4Ag", "space_group": "F-43m", "property": "plasma frequency and Fermi velocity", "method": {"name": "r²SCAN", "program": "The DFT code and BoltzTraP2 26.3.1", "known_error": "In our tests on 28 metals, its plasma frequencies missed the measured ones by 13% in the median and were mostly too high, most of all in the magnets Fe and FeSn, at 1.7 and 2.6 times the measured."}, "notes": ["BoltzTraP2 interpolated the bands from 72 irreducible k-points. The sums over the Fermi surface are at 300 K, without spin–orbit coupling. The plasma frequency is Drude's, unscreened. All electrons are taken to have one mean free path λ, which isn't calculated. Correlations that make electrons heavier are left out."], "structure": {"cell": {"a": 7.615}, "sites": [["La", "4a", 0, 0, 0], ["Pd", "16e", 0.6244, 0.6244, 0.6244], ["Ag", "4c", 0.25, 0.25, 0.25]], "relaxed_in": "r²SCAN", "starting_structure": "a calculated one from the Alexandria database"}, "values": {"plasma_frequency_eV": 4.0, "rms_fermi_velocity_1e5_m_per_s": 3.55, "resistivity_times_mean_free_path_1e-16_ohm_m2": 12.4}, "ground_state": {"method": "r²SCAN", "program": "dft", "energy_above_hull_meV_per_atom": 17, "magnetic_order": "none"}, "notes_on_the_results": {"notes": ["On their own k-mesh, these sums have 0.89 states per eV and atom at the Fermi level."]}, "run_times": {"this_property": ["r²SCAN single point with band energies, 3 runs (6 atoms, 432 k-points): from 10 s (bands at 35 k-points) to 38 s (bands at 320 k-points) on 4 vCPUs (AMD EPYC), summing to 62 s.", "BoltzTraP2, band interpolation and Boltzmann transport, 2 runs (6 atoms, 5 bands): 8 s (35 irreducible k-points) and 9 s (72 irreducible k-points) on 4 vCPUs (AMD EPYC).", "Together these used 5.3 vCPU-minutes."]}}